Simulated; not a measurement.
{"defect": "a dangling bond on As, backed by two Ga and one In", "passivant": "OH", "place": "0.6 Å into the In₀.₅Ga₀.₅As from interface 1, the upper (110) face of In₀.₅Ga₀.₅As under Al₂O₃", "stack": "Al₂O₃ on In₀.₅Ga₀.₅As(110)", "series": ["one dangling bond's passivants (at H112, a dangling bond on As, backed by two Ga and one In) in a stack of Al₂O₃ on In₀.₅Ga₀.₅As(110), by the passivant", "OH on the dangling bonds in a stack of Al₂O₃ on In₀.₅Ga₀.₅As(110)"], "model": "The clean cell has 262 atoms and is 11.8 × 12.5 Å in the plane. It repeats 18 Å of In₀.₅Ga₀.₅As and 12 Å of amorphous Al₂O₃, with no vacuum. The cell is a periodic stack of 18 Å of In₀.₅Ga₀.₅As(110), at its own r²SCAN lattice in the plane, and 12 Å of amorphous Al₂O₃, of about 3.2 g/cm³. The alloy is ordered, with In and Ga in alternate (110) planes, and Ga in the outer ones. The channel's two faces have 8 Ga–O, 4 As–Al, 2 Ga–H and 2 As–H bonds. The film has just enough oxygen to close every shell. The learned potentials NEP89 and PET-MAD melted the film and cooled it over about 110 ps, with restraints that kept the faces' chosen bonds, the layers and a small dipole, and kept it from crystallising. It was chosen from several such quenches for a clean gap and a weak field in the channel, in r²SCAN. r²SCAN made and undid 12 defects in it, to let it settle, and relaxed its atoms and its period. A real interface has many local structures, and this is only one model. Its faces' As was allowed to bond to the film's metal but not to O, which sets a large dipole. Six As and two Ga atoms there are threefold. In HSE06 the film's bands, and probably its defects' levels with them, lie 1.5 eV lower against the channel than on a cation-terminated (001) face, and the barrier for electrons is 1.2 eV in place of 2.8. Measured barriers are nearer the latter.", "method": "Plane-wave PAW DFT in our DFT code, with waves that fade out about a cutoff of 510 eV and end at 561, the one k-point (¼, ¼, ¼) and 0.01 eV of Gaussian smearing. The meta-GGA r²SCAN and the screened hybrid HSE06 each relaxed all the atoms, at a fixed lattice. The learned potential PET-MAD, which knows no charge, relaxed 11 starts of the bare defect and 54 with the passivant, and proposed their forms. Rough neutral single points, and then the relaxed states' orbitals, suggested which charges could be stable with the Fermi level between about -1.6 and 1.3 eV on HSE06's scale below. No charge past ±4 was tried, nor past ±2 in a cell that differs from the clean one only by an O atom or an added H. r²SCAN relaxed the likeliest forms, and any that were built by rule, with the charge +3, +2, +1, 0 or −1 when bare and +2, +1, 0, −1 or −2 with the passivant. In each charge that the passivated one held, it also relaxed any new form among the lowest two that another learned potential found from those forms and 32 or more distortions. For the passivated defect that search had two rounds, whose starts and forms are counted together, repeats included. The second had more and other distortions, and handed up to twice as many forms to r²SCAN. HSE06 relaxed the lowest of them, and further starts. Each charge's lowest state was then solved again with a free spin and a search for lower electronic states. A charge counts only if it stays at the defect, and its periodic images are removed by this study's own solution of Komsa and Pasquarello's model for layered dielectrics. The single points are only of the charges that HSE06 holds. So small a cell can't show a shallow level. A layer's band edges are calculated apart, in the same functional on a k-mesh, and lined up by the potential at its inner atoms. They are the bulk material's, and lack a thin layer's confinement, though a monolayer's are those of the lone sheet. A crystal's have r²SCAN's shift from spin–orbit coupling, which nothing else has, and a glass's lie in the tails of its bands. No energy has vibrations or temperature.", "known_errors": "Against 10 measured activation energies of H₂'s reaction with dangling bonds and of the H's loss, with zero-point terms, HSE06 was 0.35 eV off on average (16% of their size). That missed our marks, but beat predicting no change between like cases. The others' mean misses were: HISS 0.36 eV (17%), r²SCAN 0.39 eV (18%). At the Si and Ge of a channel, its barriers counted from H₂ in the gas were on average 0.33 eV too low (21%), and its energies to free an H atom 0.48 eV too high (18%). Some of the measured barriers count from H₂ dissolved in the oxide, which could move that first error by 0.1 eV (6%) either way. Those are all in Si, SiGe, SiC or SiO₂, and no other material's, passivant's or step's energy was checked. r²SCAN's anharmonic X–H stretches were on average 2.6% from 12 measured ones, some of them on free surfaces. That failed our check, as it did no better between like cases than predicting no change. Against 10 measured levels of dangling bonds at Si and SiC under SiO₂, HSE06 was 0.58 eV off on average (28% of the gap). That failed our check, as it did no better between like cases than predicting no change. On Si its +1/0 levels were on average 0.31 eV too low (28%), and its 0/−1 levels 0.13 eV too high (12%). On SiC those of a C adatom over a second-layer C, which may not be the measured centre, were 2.01 eV too high (62%). Against 46 measured levels of main-group defects in bulk crystals, placed in the middle of such stacks' channels, HSE06 gave a value for 43, and was 0.13 eV off on average (7% of the gap). That missed our marks, but beat predicting no change between like cases. Against 24 measured levels of transition metals placed likewise, HSE06 was 0.18 eV off on average (13% of the gap). That passed our check. Against 9 measured levels in insulators, which are less surely assigned, HSE06 gave a value for 7, and was 0.54 eV off on average (8% of the insulator's calculated gap), mostly too low. That missed our marks, but beat predicting no change between like cases. Against 36 measured valence offsets at insulators, HSE06 was 0.73 eV off on average (36% of their size), mostly too low. That missed our marks, but beat predicting no change between like cases. HSE06's isotropic hyperfine couplings were a median of 22% from 9 measured ones. That missed our marks, but beat predicting no change between like cases. This stack's HSE06 barrier for holes from In₀.₅Ga₀.₅As into amorphous Al₂O₃, as a mean over its interfaces, is 1.04 eV (39%) over one laboratory's measurement. This stack's HSE06 barrier for electrons from the valence edge of In₀.₅Ga₀.₅As into amorphous Al₂O₃, as a mean over its interfaces, is 1.63 eV (48%) under the median of 2 laboratories' measurements. A 4×4 k-mesh moved r²SCAN's formation energies of seven defects by up to 0.03 eV (about 1%) in a stack on Si that is 12 Å wide, and a Si vacancy's by 0.18 eV (about 5%) in one of 11 Å. The search for forms had one round unless the method says two, and it can miss a lower one, above all in a glass. After one round, a harder search put some charge over 0.1 eV lower in r²SCAN in 18 of 70 random defects, by 0.55 eV on average (19% of those formation energies) and up to 1.3. After two, a third round did so in 8 of 50 others, by 0.47 eV on average (23% of those formation energies) and up to 1.0. A state with fewer than two unpaired electrons had our DFT code's light search for lower electronic states, and its standard one lowered none of 180 such states. In 139 defects, VASP's r²SCAN levels on the same structures differed by 0.02 eV on average (0.8% of the first layer's HSE06 gap). In 73 cases drawn at random, a wider search from another seed found a passivated form over 0.1 eV lower in r²SCAN for 21, by up to 3.44 eV (74% of its binding energy). In 69 cases, VASP's r²SCAN binding energy on the same structures differed by 0.03 eV on average (0.5%).", "notes": ["The stack was built round an H atom at this site, so a larger passivant may have less room than one that was there as the insulator grew.", "In each charge the search preferred forms in which the passivant stays as a cap on that atom. One with other bonds can be lower.", "In HSE06 the passivant isn't only a cap, as it also bonds to other atoms: in charge 0, Al250. Such a charge's energies aren't those of one bond.", "In HSE06's charge −1 the passivant has left the defect's own atoms, and bonds to Al173 and Al250.", "In HSE06's charge −2 the passivant has left the defect's own atoms, and bonds to Al173 and Al250.", "Where a charge has rebonded, that goes into its binding and reaction energies too.", "Bare: In HSE06's charge 0 and −1 every held start rebonded, so that the defect left the site at which it was made, or spread into the glass.", "With the passivant: In HSE06's charge −1 and −2 every held start rebonded, so that the defect left the site at which it was made, or spread into the glass. A level to a charge that stayed includes that rearrangement, which needn't be undone when the carrier returns.", "With the passivant: In r²SCAN charge 0 lies 0.44 eV lower, by its relaxation alone, once the defect has moved to a site nearby, which isn't counted here.", "With the passivant: The defect may have further levels in its own layer's wider gap, since a charge whose orbital lies in the bands of In₀.₅Ga₀.₅As can't be kept on it here.", "With the passivant: In charge −1 it lies 1.1 Å into the amorphous Al₂O₃ from interface 1, the upper (110) face of In₀.₅Ga₀.₅As under Al₂O₃.", "With the passivant: In charge −2 it lies 1.2 Å into the amorphous Al₂O₃ from interface 1, the upper (110) face of In₀.₅Ga₀.₅As under Al₂O₃.", "With the passivant: At a level outside the gap of In₀.₅Ga₀.₅As, one of the two charges would in time give its carrier to those bands. It stays at the defect here, since this thin cell's gap is wider or its own atoms hold it."], "conventions": "Edges, levels and orbitals count from each functional's own valence edge of In₀.₅Ga₀.₅As, where that layer comes nearest to the bare defect. A built-in field makes that edge vary with depth, which moves any energy that changes the charge. A binding energy is what it takes to remove the passivant, and a reaction energy is negative where passivation gives energy off. An energy at an edge or at mid-gap has the Fermi level there in In₀.₅Ga₀.₅As, and each defect in its lowest held charge. Atoms keep their numbers in the clean stack, added ones follow those, and z runs across the layers. Each near atom is at its periodic image nearest the defect, so a bond may cross the cell's edge. An IAO charge is an atom's charge in our DFT code's intrinsic atomic orbitals.", "band_edges_eV": {"HSE06": {"In₀.₅Ga₀.₅As": {"valence": 0.0, "conduction": 0.52}, "amorphous Al₂O₃": {"valence": -4.1, "conduction": 1.33}}, "HISS": {"In₀.₅Ga₀.₅As": {"valence": 0.0, "conduction": 0.84}, "amorphous Al₂O₃": {"valence": -4.7, "conduction": 1.81}}, "TASK": {"In₀.₅Ga₀.₅As": {"valence": 0.0, "conduction": 0.83}, "amorphous Al₂O₃": {"valence": -3.77, "conduction": 2.35}}, "r²SCAN": {"In₀.₅Ga₀.₅As": {"valence": 0.0, "conduction": 0.19}, "amorphous Al₂O₃": {"valence": -3.48, "conduction": 0.89}}, "G₀W₀ from HSE06, in the bulk crystal, on HSE06's scale, with no like correction to the defect's levels": {"known_error": "G₀W₀'s edges aren't shown to be better than the hybrids'. It has no vertex terms or vibrations, its gap of Si is 1.41 eV, or 26% over the 1.12 measured at room temperature, and a start from r²SCAN made seven crystals' gaps 6 to 15% narrower.", "In₀.₅Ga₀.₅As": {"valence": -0.53, "conduction": 0.14}}}, "binding_energy_eV": {"against a free OH radical": {"with both in charge 0": {"HSE06": 2.98, "HISS": 3.06, "r²SCAN": 3.08}, "with both in charge −1": {"HSE06": 3.19, "HISS": 3.31, "r²SCAN": 3.44}, "at the valence edge": {"HSE06": 3.18, "HISS": 3.2, "r²SCAN": 3.51}, "at mid-gap": {"HSE06": 3.34, "HISS": 3.5, "r²SCAN": 3.6}, "at the conduction edge": {"HSE06": 3.6, "HISS": 3.92, "r²SCAN": 3.7}}}, "reaction_energy_at_mid-gap_eV": {"exchanging atoms with O₂ molecules and H₂ molecules": {"HSE06": -2.95, "HISS": -3.27, "r²SCAN": -3.15}, "from H₂O, giving off 1/2 H₂": {"HSE06": -0.33, "HISS": -0.51, "r²SCAN": -0.67}}, "effect on the gap of In₀.₅Ga₀.₅As": {"bare, it has a deep level in the gap, with a charge that has rebonded; with the passivant, it has a deep level in the gap, with a charge that has rebonded": ["HSE06", "HISS"], "bare, it has the charge −1 across the gap, as a fixed charge or an ionised acceptor; with the passivant, it has the charge −2 across the gap, as a fixed charge or an ionised acceptor": ["TASK", "r²SCAN"]}, "lowest_held_charges_as_the_Fermi_level_rises_through_that_gap": {"bare": {"HSE06": ["0", "−1"], "HISS": ["0", "−1"], "TASK": ["−1"], "r²SCAN": ["−1"]}, "passivated": {"HSE06": ["−1", "−2"], "HISS": ["−1", "−2"], "TASK": ["−2"], "r²SCAN": ["−2"]}}, "charge_transition_levels_eV": {"bare": {"0/−1": {"HSE06": 0.0, "HISS": 0.11, "TASK": -0.17, "r²SCAN": -0.19}}, "passivated": {"0/−1": {"HSE06": -0.21, "HISS": -0.14, "TASK": -0.57, "r²SCAN": -0.55}, "−1/−2": {"HSE06": 0.11, "HISS": 0.23, "TASK": -0.02, "r²SCAN": -0.07}}}, "agreement_of_the_functionals": {"spread_of_the_binding_energy_at_mid-gap": "0.26 eV, or 8% of HSE06's binding energy", "all_give_the_reaction_with_the_elements_one_sign": true}, "bare_at_mid-gap_in_HSE06": [{"charge": "−1", "net_spin_moment_mu_B": 0, "atoms": [{"atom": "As103", "bonds_angstrom": {"Al250": 2.433, "Ga107": 2.445, "Ga104": 2.619, "In91": 2.671}, "bond_angles_degrees": [101.0, 105.5, 107.6, 110.3, 110.5, 120.6], "iao_charge": -0.26, "iao_charge_in_the_clean_stack": -0.03}, {"atom": "Al127", "bonds_angstrom": {"O248": 1.806, "O229": 1.825, "O239": 1.827, "O150": 1.846, "O200": 2.266}, "iao_charge": 1.34, "iao_charge_in_the_clean_stack": 1.31}, {"atom": "O196", "bonds_angstrom": {"Al216": 1.666, "Al149": 1.728}, "bond_angles_degrees": [126.5], "iao_charge": -0.94, "iao_charge_in_the_clean_stack": -0.91}, {"atom": "O237", "bonds_angstrom": {"Al154": 1.846, "Al205": 1.922, "Al225": 2.122}, "bond_angles_degrees": [88.9, 90.7, 168.4], "iao_charge": -0.91, "iao_charge_in_the_clean_stack": -0.92}, {"atom": "Al250", "bonds_angstrom": {"O185": 1.762, "O246": 1.8, "O211": 1.85, "As103": 2.433}, "bond_angles_degrees": [83.8, 106.4, 110.0, 115.8, 118.0, 119.8], "iao_charge": 1.12, "iao_charge_in_the_clean_stack": 1.34}], "new_bonds_angstrom": {"As103–Al250": 2.43, "Al225–O237": 2.12}, "broken_bonds_angstrom": {"Al127–O196": 2.65, "O237–Al250": 3.05}, "largest_move_of_a_host_atom_angstrom": {"within 5 Å": 1.14, "beyond": 0.42}, "included_correction_for_periodic_images_eV": 0.01}], "passivated_in_HSE06": [{"charge": "0", "net_spin_moment_mu_B": 0, "atoms": [{"atom": "O263", "bonds_angstrom": {"H264": 0.97, "Al250": 1.892, "As103": 1.97}, "bond_angles_degrees": [98.8, 106.8, 137.9], "iao_charge": -0.7}, {"atom": "H264", "bonds_angstrom": {"O263": 0.97}, "iao_charge": 0.39}, {"atom": "As103", "bonds_angstrom": {"O263": 1.97, "Ga107": 2.477, "In91": 2.72, "Ga104": 2.724}, "bond_angles_degrees": [83.0, 103.9, 105.0, 115.8, 117.9, 128.5], "iao_charge": 0.26, "iao_charge_in_the_clean_stack": -0.03}], "new_bonds_angstrom": {"As103–O263": 1.97, "Al250–O263": 1.89, "O263–H264": 0.97}, "largest_move_of_a_host_atom_angstrom": {"within 5 Å": 0.26, "beyond": 0.11}, "included_correction_for_periodic_images_eV": 0.0}, {"charge": "−1", "net_spin_moment_mu_B": 1, "atoms": [{"atom": "O263", "bonds_angstrom": {"H264": 0.966, "Al250": 1.89, "Al173": 2.012}, "bond_angles_degrees": [107.4, 113.8, 121.4], "iao_charge": -0.77}, {"atom": "H264", "bonds_angstrom": {"O263": 0.966}, "iao_charge": 0.38}, {"atom": "As103", "bonds_angstrom": {"Ga107": 2.437, "In91": 2.634, "Ga104": 2.76}, "bond_angles_degrees": [104.1, 112.5, 125.9], "iao_charge": -0.11, "iao_charge_in_the_clean_stack": -0.03}], "new_bonds_angstrom": {"Al173–O263": 2.01, "Al250–O263": 1.89, "O263–H264": 0.97}, "largest_move_of_a_host_atom_angstrom": {"within 5 Å": 0.48, "beyond": 0.22}, "hirshfeld_spins": {"As103": 0.66}, "hyperfine_couplings_MHz": [{"atom": "As103", "isotope": "As-75", "isotropic": 0.6, "principal_values": [-224.5, -221.5, 447.9]}, {"atom": "Ga107", "isotope": "Ga-69", "isotropic": -119.1, "principal_values": [-120.3, -118.9, -118.0]}, {"atom": "As93", "isotope": "As-75", "isotropic": 60.6, "principal_values": [41.3, 43.2, 97.3]}, {"atom": "As83", "isotope": "As-75", "isotropic": 10.7, "principal_values": [-0.9, -0.6, 33.6]}], "localised_orbitals": [{"eV": 0.75, "spin": "down", "filling": 0.0, "share_on_the_near_atoms": 0.69, "largest_shares": {"As103": 0.54}}], "included_correction_for_periodic_images_eV": 0.05}, {"charge": "−2", "net_spin_moment_mu_B": 0, "atoms": [{"atom": "O263", "bonds_angstrom": {"H264": 0.967, "Al250": 1.911, "Al173": 1.968}, "bond_angles_degrees": [105.5, 114.9, 125.1], "iao_charge": -0.77}, {"atom": "H264", "bonds_angstrom": {"O263": 0.967}, "iao_charge": 0.38}, {"atom": "As103", "bonds_angstrom": {"Ga107": 2.41, "Ga104": 2.495, "In91": 2.608}, "bond_angles_degrees": [99.9, 102.9, 110.3], "iao_charge": -0.28, "iao_charge_in_the_clean_stack": -0.03}], "new_bonds_angstrom": {"Al173–O263": 1.97, "Al250–O263": 1.91, "O263–H264": 0.97}, "largest_move_of_a_host_atom_angstrom": {"within 5 Å": 0.47, "beyond": 0.21}, "included_correction_for_periodic_images_eV": 0.27, "near_atoms_angstrom": {"As103": [0.0, 0.76, -0.86], "H264": [0.55, -0.78, 1.39], "Ga104": [1.7, -1.05, -1.12], "O263": [0.49, -0.38, 2.27], "Al250": [-1.15, 0.6, 2.26], "O185": [-2.54, 0.72, 1.05], "O113": [3.06, -0.37, 0.19], "As105": [0.19, -3.11, -0.8], "O211": [-0.33, 2.24, 2.32], "Ga107": [1.3, 2.76, -1.19], "O246": [-1.99, -1.02, 2.56], "O115": [2.34, 2.39, 0.62], "In91": [-1.53, 0.87, -2.97], "Al243": [1.32, 2.81, 2.01], "O193": [2.71, -2.75, 0.9], "Al125": [-1.5, -2.66, 2.63], "Al240": [-3.66, -0.57, 1.87], "O199": [0.21, -2.83, 3.03], "Al173": [1.12, -1.52, 3.74], "O237": [-2.06, 1.26, 3.77], "As93": [2.81, -1.11, -3.32], "O217": [-1.49, -4.18, 1.84]}}], "hydrogen's_vibrations_in_r²SCAN": {"charge": "−2", "stretches_with_only_that_bond's_atoms_moving_per_cm": [{"bond": "O263–H264", "length_angstrom": 0.97, "with_H": {"harmonic": 3645, "anharmonic_fundamental": 3445}, "with_D": {"harmonic": 2653, "anharmonic_fundamental": 2547}}]}, "higher_forms_with_the_passivant": {"charge 0": {"r²SCAN": [{"eV_higher": 0.46, "net_spin_moment_mu_B": 0, "new_bonds_angstrom": {"As103–O263": 2.02, "Ga104–O193": 2.02, "Al250–O263": 1.91, "O263–H264": 0.97}, "broken_bonds_angstrom": {"As103–Ga104": 4.5}}]}}, "charges_tried_and_not_held_with_the_passivant": {"r²SCAN": {"+2": "a hole lay in the stack's own filled states, wholly or in part", "+1": "a hole lay in the stack's own filled states, wholly or in part"}}, "run_times": ["r²SCAN relaxation in our DFT code, 18 runs (261 to 263 atoms): 150 to 1,603 s each on 16 vCPUs (AMD EPYC, Intel Xeon).", "search of the defect's forms with the learned potential PET-MAD, 3 runs (261 to 263 atoms): 161 to 517 s each on 16 vCPUs (AMD EPYC).", "r²SCAN single point with a search for lower states in our DFT code, 9 runs (261 to 263 atoms): 126 to 590 s each on 32 vCPUs (AMD EPYC, Intel Xeon).", "r²SCAN rough single points on the proposed forms in our DFT code, 5 runs (261 to 263 atoms): 68 to 520 s each on 16 vCPUs (AMD EPYC, Intel Xeon).", "r²SCAN relaxation in our DFT code, 12 runs (261 to 263 atoms): 199 to 1,005 s each on 32 vCPUs (AMD EPYC, Intel Xeon).", "HSE06 relaxation in our DFT code, 4 runs (261 to 262 atoms): 22 to 46 s each on one H200.", "HSE06 single point with a search for lower states in our DFT code, 3 runs (261 to 262 atoms): 59 to 65 s each on one H200.", "HISS single point with a search for lower states in our DFT code, 2 runs (261 atoms): 75 to 78 s each on one H200.", "HISS single point with a search for lower states in our DFT code, 4 runs (262 to 263 atoms): 72 to 85 s each on one H100.", "TASK single point with a search for lower states in our DFT code, 6 runs (261 to 263 atoms): 118 to 372 s each on 32 vCPUs (AMD EPYC, AMD EPYC 9755, Intel Xeon).", "relaxations with a learned potential, and not DFT, 7 runs (263 atoms): 7 to 16 s each on one shared H100.", "HSE06 relaxation in our DFT code, 3 runs (263 atoms): 406 to 973 s each on 32 vCPUs (AMD EPYC).", "HSE06 single point with a search for lower states in our DFT code, 3 runs (263 atoms): 55 to 60 s each on one H100.", "r²SCAN displacements of hydrogen in our DFT code (263 atoms): 688 s on 16 vCPUs (Intel Xeon)."]}